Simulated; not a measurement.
{"formula": "SrIr2Zn2", "space_group": "I4/mmm", "property": "plasma frequency and Fermi velocity", "method": {"name": "r²SCAN", "program": "The DFT code and BoltzTraP2 26.3.1", "known_error": "In our tests on 28 metals, its plasma frequencies missed the measured ones by 13% in the median and were mostly too high, most of all in the magnets Fe and FeSn, at 1.7 and 2.6 times the measured."}, "notes": ["BoltzTraP2 interpolated the bands from 525 irreducible k-points. The sums over the Fermi surface are at 300 K, without spin–orbit coupling. The plasma frequency is Drude's, unscreened. All electrons are taken to have one mean free path λ, which isn't calculated. Correlations that make electrons heavier are left out."], "values": {"plasma_frequency_eV": 2.16, "rms_fermi_velocity_1e5_m_per_s": 3.94, "resistivity_times_mean_free_path_1e-16_ohm_m2": 44.6, "lowest_plasma_frequency_eV": 1.68, "highest_plasma_frequency_eV": 2.9, "resistivity_times_mean_free_path_along_best_axis_1e-16_ohm_m2": 26.1, "resistivity_times_mean_free_path_along_worst_axis_1e-16_ohm_m2": 69.1}, "structure": {"cell": {"a": 4.342, "c": 10.143}, "sites": [["Sr", "2a", 0, 0, 0], ["Ir", "4e", 0, 0, 0.3815], ["Zn", "4d", 0, 0.5, 0.25]], "relaxed_in": "r²SCAN", "starting_structure": "a calculated one from the Open Quantum Materials Database"}, "ground_state": {"method": "r²SCAN", "program": "dft", "energy_above_hull_meV_per_atom": 67, "magnetic_order": "none"}, "notes_on_the_results": {"notes": ["The plasma frequency is 1.68 eV in the ab plane and 2.90 along c, with a root mean square of 2.16. On their own k-mesh, these sums have 0.22 states per eV and atom at the Fermi level.", "The resistivity times λ is 69.1 × 10⁻¹⁶ Ω m² in the ab plane and 26.1 along c, with a harmonic mean of 44.6."]}, "run_times": {"this_property": ["r²SCAN single point with band energies, 4 runs (5 atoms, 512 k-points): from 11 s (bands at 89 k-points) to 22 s (bands at 320 k-points) on 4 vCPUs (AMD EPYC), summing to 65 s.", "r²SCAN single point with band energies (5 atoms, 512 k-points, bands at 525 k-points): 7 s on 16 vCPUs (AMD EPYC).", "BoltzTraP2, band interpolation and Boltzmann transport, 3 runs (5 atoms, 5 bands): from 5 s (180 irreducible k-points) to 9 s (525 irreducible k-points) on 4 vCPUs (Intel Xeon), summing to 20 s.", "Together these used 7.5 vCPU-minutes."]}}